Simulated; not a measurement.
{"series": "Ions by the loss of X from AsX3, in the gas", "what_changes": "the ligand X", "about": "These values are gathered from the members' own records, and the series may have further members that aren't given here. A pair of members is compared in the methods that have both. The methods disagree on it if two put it in opposite orders, each by more than any stated margin, and it's otherwise too close to tell if one is within that margin. Signs are counted likewise. A percentage is null where the mean size is within the margin. Agreement between methods doesn't show that they're right.", "quantities": [{"quantity": "the threshold at 0 K of dissociative attachment, with the electron on what is lost, in eV", "methods_and_checks": ["A threshold is the least energy that an electron has to bring for the parts at rest, with no barrier or resonance calculated, and a negative one means that the step gives out energy. Single points in PySCF, in a triple-zeta basis with diffuse functions (quadruple zeta for CCSD(T)), on ωB97X-D3(BJ) structures, with a shared spin–orbit shift and, unless the value is vertical, zero-point energy. A member may never have been made. Each ion has the lowest form that any start reached. Other isomers weren't searched for, and may lie lower. Thresholds of attachment aren't checked against measurements."], "members": [{"member": "e⁻ + AsH3 → AsH2 + H⁻ (X = H)", "ωB97M-V": 2.33, "PBE0-D3(BJ)": 2.45, "r²SCAN-D4": 2.38, "B2GP-PLYP-D3(BJ)": 2.52, "CCSD(T)": 2.39}, {"member": "e⁻ + AsMe3 → AsMe2 + CH3⁻ (X = Me)", "ωB97M-V": 2.69, "PBE0-D3(BJ)": 2.76, "r²SCAN-D4": 2.64, "B2GP-PLYP-D3(BJ)": 2.72, "CCSD(T)": 2.69}, {"member": "e⁻ + AsEt3 → AsEt2 + C2H5⁻ (X = Et)", "ωB97M-V": 2.87, "PBE0-D3(BJ)": 2.94, "r²SCAN-D4": 2.82, "B2GP-PLYP-D3(BJ)": 2.93, "CCSD(T)": 2.89}, {"member": "e⁻ + As(iPr)3 → As(iPr)2 + iPr⁻ (X = iPr, isopropyl)", "ωB97M-V": 2.73, "PBE0-D3(BJ)": 2.73, "r²SCAN-D4": 2.56, "B2GP-PLYP-D3(BJ)": 2.75}, {"member": "e⁻ + As(CF3)3 → As(CF3)2 + CF3⁻ (X = CF3, trifluoromethyl)", "ωB97M-V": 0.83, "PBE0-D3(BJ)": 0.97, "r²SCAN-D4": 0.96, "B2GP-PLYP-D3(BJ)": 0.87}, {"member": "e⁻ + As(vinyl)3 → As(vinyl)2 + C2H3⁻ (X = vinyl, vinyl)", "ωB97M-V": 2.15, "PBE0-D3(BJ)": 2.23, "r²SCAN-D4": 2.06, "B2GP-PLYP-D3(BJ)": 2.3, "CCSD(T)": 2.24}, {"member": "e⁻ + As(SiH3)3 → As(SiH3)2 + SiH3⁻ (X = SiH3, silyl)", "ωB97M-V": 1.44, "PBE0-D3(BJ)": 1.53, "r²SCAN-D4": 1.44, "B2GP-PLYP-D3(BJ)": 1.64, "CCSD(T)": 1.47}, {"member": "e⁻ + AsF3 → AsF2 + F⁻ (X = F)", "ωB97M-V": 1.62, "PBE0-D3(BJ)": 1.61, "r²SCAN-D4": 1.67, "B2GP-PLYP-D3(BJ)": 1.57, "CCSD(T)": 1.69}, {"member": "e⁻ + AsCl3 → AsCl2 + Cl⁻ (X = Cl)", "ωB97M-V": -0.44, "PBE0-D3(BJ)": -0.37, "r²SCAN-D4": -0.4, "B2GP-PLYP-D3(BJ)": -0.41, "CCSD(T)": -0.4}, {"member": "e⁻ + AsBr3 → AsBr2 + Br⁻ (X = Br)", "ωB97M-V": -0.79, "PBE0-D3(BJ)": -0.69, "r²SCAN-D4": -0.74, "B2GP-PLYP-D3(BJ)": -0.71, "CCSD(T)": -0.78}, {"member": "e⁻ + AsI3 → AsI2 + I⁻ (X = I)", "ωB97M-V": -1.17, "PBE0-D3(BJ)": -1.05, "r²SCAN-D4": -1.16, "B2GP-PLYP-D3(BJ)": -1.02, "CCSD(T)": -1.15}, {"member": "e⁻ + As(NCO)3 → As(NCO)2 + NCO⁻ (X = NCO, isocyanato)", "ωB97M-V": -0.24, "PBE0-D3(BJ)": -0.18, "r²SCAN-D4": -0.2, "B2GP-PLYP-D3(BJ)": -0.22, "CCSD(T)": -0.24}, {"member": "e⁻ + As(NH2)3 → As(NH2)2 + NH2⁻ (X = NH2, amido)", "ωB97M-V": 2.32, "PBE0-D3(BJ)": 2.36, "r²SCAN-D4": 2.27, "B2GP-PLYP-D3(BJ)": 2.31, "CCSD(T)": 2.31}, {"member": "e⁻ + As(NHMe)3 → As(NHMe)2 + NHMe⁻ (X = NHMe, methylamido)", "ωB97M-V": 2.36, "PBE0-D3(BJ)": 2.36, "r²SCAN-D4": 2.25, "B2GP-PLYP-D3(BJ)": 2.38, "CCSD(T)": 2.4}, {"member": "e⁻ + As(NMe2)3 → As(NMe2)2 + NMe2⁻ (X = NMe2, dimethylamido)", "ωB97M-V": 1.97, "PBE0-D3(BJ)": 1.91, "r²SCAN-D4": 1.75, "B2GP-PLYP-D3(BJ)": 1.99, "CCSD(T)": 2.03}, {"member": "e⁻ + As(OH)3 → As(OH)2 + OH⁻ (X = OH, hydroxo)", "ωB97M-V": 2.19, "PBE0-D3(BJ)": 2.2, "r²SCAN-D4": 2.17, "B2GP-PLYP-D3(BJ)": 2.13, "CCSD(T)": 2.19}, {"member": "e⁻ + As(OMe)3 → As(OMe)2 + OCH3⁻ (X = OMe, methoxo)", "ωB97M-V": 1.8, "PBE0-D3(BJ)": 1.74, "r²SCAN-D4": 1.71, "B2GP-PLYP-D3(BJ)": 1.81, "CCSD(T)": 1.89}, {"member": "e⁻ + As(OEt)3 → As(OEt)2 + OEt⁻ (X = OEt, ethoxo)", "ωB97M-V": 1.71, "PBE0-D3(BJ)": 1.64, "r²SCAN-D4": 1.59, "B2GP-PLYP-D3(BJ)": 1.72, "CCSD(T)": 1.78}, {"member": "e⁻ + As(SH)3 → As(SH)2 + SH⁻ (X = SH, sulfanyl)", "ωB97M-V": 0.17, "PBE0-D3(BJ)": 0.26, "r²SCAN-D4": 0.16, "B2GP-PLYP-D3(BJ)": 0.24, "CCSD(T)": 0.18}, {"member": "e⁻ + As(SMe)3 → As(SMe)2 + SMe⁻ (X = SMe, methanethiolato)", "ωB97M-V": 0.63, "PBE0-D3(BJ)": 0.75, "r²SCAN-D4": 0.64, "B2GP-PLYP-D3(BJ)": 0.73, "CCSD(T)": 0.66}], "agreement": {"margin": 0.05, "all methods": {"on_each_member's_sign": {"agree": 20, "disagree": 0}, "on_each_pair's_order": {"agree": 180, "disagree": 3, "too_close_to_tell": 7}}, "PBE0-D3(BJ) against ωB97M-V": {"on_each_member's_sign": {"agree": 20, "disagree": 0}, "on_each_pair's_order": {"agree": 184, "disagree": 0, "too_close_to_tell": 6}, "mean_difference": 0.049, "mean_absolute_difference_as_percent_of_the_mean_size": 4.3, "mean_absolute_difference_in_changes_between_members_as_percent_of_their_mean_size": 5.2}, "r²SCAN-D4 against ωB97M-V": {"on_each_member's_sign": {"agree": 20, "disagree": 0}, "on_each_pair's_order": {"agree": 182, "disagree": 1, "too_close_to_tell": 7}, "mean_difference": -0.03, "mean_absolute_difference_as_percent_of_the_mean_size": 4.2, "mean_absolute_difference_in_changes_between_members_as_percent_of_their_mean_size": 6.8}, "B2GP-PLYP-D3(BJ) against ωB97M-V": {"on_each_member's_sign": {"agree": 20, "disagree": 0}, "on_each_pair's_order": {"agree": 183, "disagree": 1, "too_close_to_tell": 6}, "mean_difference": 0.054, "mean_absolute_difference_as_percent_of_the_mean_size": 4.1, "mean_absolute_difference_in_changes_between_members_as_percent_of_their_mean_size": 5.7}, "CCSD(T) against ωB97M-V": {"on_each_member's_sign": {"agree": 18, "disagree": 0}, "on_each_pair's_order": {"agree": 149, "disagree": 0, "too_close_to_tell": 4}, "mean_difference": 0.035, "mean_absolute_difference_as_percent_of_the_mean_size": 2.2, "mean_absolute_difference_in_changes_between_members_as_percent_of_their_mean_size": 2.6}}}, {"quantity": "the threshold at 0 K of dissociative ionisation, in eV", "methods_and_checks": ["A threshold is the least energy that an electron has to bring for the parts at rest, with no barrier or resonance calculated, and a negative one means that the step gives out energy. Single points in PySCF, in a triple-zeta basis with diffuse functions (quadruple zeta for CCSD(T)), on ωB97X-D3(BJ) structures, with a shared spin–orbit shift and, unless the value is vertical, zero-point energy. A member may never have been made. Each ion has the lowest form that any start reached. Other isomers weren't searched for, and may lie lower. The check that follows covers only the members that are marked as within it. On 16 measured thresholds of dissociative ionisation (of halomethanes, three hydrides and three carbonyls), ωB97M-V is off by a mean of 0.25 eV (2.1%), which passes the limit of 3% that was set beforehand, as do its trends."], "members": [{"member": "e⁻ + AsH3 → AsH2⁺ + H + 2 e⁻ (X = H)", "note": "It's within the check.", "ωB97M-V": 12.41, "PBE0-D3(BJ)": 12.53, "r²SCAN-D4": 12.72, "B2GP-PLYP-D3(BJ)": 12.38, "CCSD(T)": 12.46}, {"member": "e⁻ + AsMe3 → AsMe2⁺ + CH3 + 2 e⁻ (X = Me)", "ωB97M-V": 10.51, "PBE0-D3(BJ)": 10.55, "r²SCAN-D4": 10.47, "B2GP-PLYP-D3(BJ)": 10.5, "CCSD(T)": 10.6}, {"member": "e⁻ + AsEt3 → AsEt2⁺ + C2H5 + 2 e⁻ (X = Et)", "ωB97M-V": 9.98, "PBE0-D3(BJ)": 9.92, "r²SCAN-D4": 9.82, "B2GP-PLYP-D3(BJ)": 10.02, "CCSD(T)": 10.13}, {"member": "e⁻ + As(iPr)3 → As(iPr)2⁺ + iPr + 2 e⁻ (X = iPr, isopropyl)", "ωB97M-V": 9.57, "PBE0-D3(BJ)": 9.44, "r²SCAN-D4": 9.34, "B2GP-PLYP-D3(BJ)": 9.6}, {"member": "e⁻ + As(CF3)3 → As(CF3)2⁺ (rearranged) + CF3 + 2 e⁻ (X = CF3, trifluoromethyl)", "note": "As(CF3)2⁺ has 1 stretched or broken C–F bond (2.69 Å) and 1 new As–F contact at a bonding distance (1.71 Å). So this value isn't comparable with an intact ion's.", "ωB97M-V": 11.61, "PBE0-D3(BJ)": 11.49, "r²SCAN-D4": 11.39, "B2GP-PLYP-D3(BJ)": 11.48}, {"member": "e⁻ + As(vinyl)3 → As(vinyl)2⁺ + C2H3 + 2 e⁻ (X = vinyl, vinyl)", "ωB97M-V": 10.2, "PBE0-D3(BJ)": 10.15, "r²SCAN-D4": 10.02, "B2GP-PLYP-D3(BJ)": 10.16, "CCSD(T)": 10.33}, {"member": "e⁻ + As(SiH3)3 → As(SiH3)2⁺ (rearranged) + SiH3 + 2 e⁻ (X = SiH3, silyl)", "note": "As(SiH3)2⁺ has 1 stretched or broken Si–H bond (1.99 Å) and 1 new As–H contact at a bonding distance (1.61 Å). So this value isn't comparable with an intact ion's.", "ωB97M-V": 10.78, "PBE0-D3(BJ)": 10.78, "r²SCAN-D4": 10.74, "B2GP-PLYP-D3(BJ)": 10.79, "CCSD(T)": 10.82}, {"member": "e⁻ + AsF3 → AsF2⁺ + F + 2 e⁻ (X = F)", "ωB97M-V": 13.98, "PBE0-D3(BJ)": 13.98, "r²SCAN-D4": 14.11, "B2GP-PLYP-D3(BJ)": 13.98, "CCSD(T)": 14.06}, {"member": "e⁻ + AsCl3 → AsCl2⁺ + Cl + 2 e⁻ (X = Cl)", "ωB97M-V": 11.75, "PBE0-D3(BJ)": 11.82, "r²SCAN-D4": 11.83, "B2GP-PLYP-D3(BJ)": 11.71, "CCSD(T)": 11.73}, {"member": "e⁻ + AsBr3 → AsBr2⁺ + Br + 2 e⁻ (X = Br)", "ωB97M-V": 10.85, "PBE0-D3(BJ)": 10.98, "r²SCAN-D4": 10.98, "B2GP-PLYP-D3(BJ)": 10.87, "CCSD(T)": 10.86}, {"member": "e⁻ + AsI3 → AsI2⁺ + I + 2 e⁻ (X = I)", "ωB97M-V": 9.88, "PBE0-D3(BJ)": 9.97, "r²SCAN-D4": 9.87, "B2GP-PLYP-D3(BJ)": 9.86, "CCSD(T)": 9.79}, {"member": "e⁻ + As(NCO)3 → As(NCO)2⁺ + NCO + 2 e⁻ (X = NCO, isocyanato)", "ωB97M-V": 11.28, "PBE0-D3(BJ)": 11.35, "r²SCAN-D4": 11.24, "B2GP-PLYP-D3(BJ)": 11.42, "CCSD(T)": 11.38}, {"member": "e⁻ + As(NH2)3 → As(NH2)2⁺ + NH2 + 2 e⁻ (X = NH2, amido)", "ωB97M-V": 9.31, "PBE0-D3(BJ)": 9.29, "r²SCAN-D4": 9.18, "B2GP-PLYP-D3(BJ)": 9.27, "CCSD(T)": 9.39}, {"member": "e⁻ + As(NHMe)3 → As(NHMe)2⁺ + NHMe + 2 e⁻ (X = NHMe, methylamido)", "ωB97M-V": 8.62, "PBE0-D3(BJ)": 8.54, "r²SCAN-D4": 8.38, "B2GP-PLYP-D3(BJ)": 8.55, "CCSD(T)": 8.68}, {"member": "e⁻ + As(NMe2)3 → As(NMe2)2⁺ + NMe2 + 2 e⁻ (X = NMe2, dimethylamido)", "ωB97M-V": 8.29, "PBE0-D3(BJ)": 8.16, "r²SCAN-D4": 7.96, "B2GP-PLYP-D3(BJ)": 8.18, "CCSD(T)": 8.31}, {"member": "e⁻ + As(OH)3 → As(OH)2⁺ + OH + 2 e⁻ (X = OH, hydroxo)", "ωB97M-V": 11.35, "PBE0-D3(BJ)": 11.34, "r²SCAN-D4": 11.34, "B2GP-PLYP-D3(BJ)": 11.34, "CCSD(T)": 11.45}, {"member": "e⁻ + As(OMe)3 → As(OMe)2⁺ + OCH3 + 2 e⁻ (X = OMe, methoxo)", "ωB97M-V": 10.19, "PBE0-D3(BJ)": 10.11, "r²SCAN-D4": 10.04, "B2GP-PLYP-D3(BJ)": 10.17, "CCSD(T)": 10.33}, {"member": "e⁻ + As(OEt)3 → As(OEt)2⁺ + OEt + 2 e⁻ (X = OEt, ethoxo)", "note": "OEt keeps 1 imaginary mode, of up to 64i cm⁻¹, which pushing the atoms that way didn't remove.", "ωB97M-V": 9.99, "PBE0-D3(BJ)": 9.88, "r²SCAN-D4": 9.8, "B2GP-PLYP-D3(BJ)": 9.99, "CCSD(T)": 10.16}, {"member": "e⁻ + As(SH)3 → As(SH)2⁺ + SH + 2 e⁻ (X = SH, sulfanyl)", "ωB97M-V": 9.85, "PBE0-D3(BJ)": 9.88, "r²SCAN-D4": 9.77, "B2GP-PLYP-D3(BJ)": 9.79, "CCSD(T)": 9.85}, {"member": "e⁻ + As(SMe)3 → As(SMe)2⁺ + SMe + 2 e⁻ (X = SMe, methanethiolato)", "ωB97M-V": 9.24, "PBE0-D3(BJ)": 9.23, "r²SCAN-D4": 9.09, "B2GP-PLYP-D3(BJ)": 9.19, "CCSD(T)": 9.26}], "agreement": {"margin": 0.05, "all methods": {"on_each_member's_sign": {"agree": 20, "disagree": 0}, "on_each_pair's_order": {"agree": 180, "disagree": 3, "too_close_to_tell": 7}}, "PBE0-D3(BJ) against ωB97M-V": {"on_each_member's_sign": {"agree": 20, "disagree": 0}, "on_each_pair's_order": {"agree": 182, "disagree": 1, "too_close_to_tell": 7}, "mean_difference": -0.0125, "mean_absolute_difference_as_percent_of_the_mean_size": 0.6, "mean_absolute_difference_in_changes_between_members_as_percent_of_their_mean_size": 6.4}, "r²SCAN-D4 against ωB97M-V": {"on_each_member's_sign": {"agree": 20, "disagree": 0}, "on_each_pair's_order": {"agree": 182, "disagree": 1, "too_close_to_tell": 7}, "mean_difference": -0.0775, "mean_absolute_difference_as_percent_of_the_mean_size": 1.4, "mean_absolute_difference_in_changes_between_members_as_percent_of_their_mean_size": 11.6}, "B2GP-PLYP-D3(BJ) against ωB97M-V": {"on_each_member's_sign": {"agree": 20, "disagree": 0}, "on_each_pair's_order": {"agree": 186, "disagree": 1, "too_close_to_tell": 3}, "mean_difference": -0.0195, "mean_absolute_difference_as_percent_of_the_mean_size": 0.4, "mean_absolute_difference_in_changes_between_members_as_percent_of_their_mean_size": 4.1}, "CCSD(T) against ωB97M-V": {"on_each_member's_sign": {"agree": 18, "disagree": 0}, "on_each_pair's_order": {"agree": 149, "disagree": 0, "too_close_to_tell": 4}, "mean_difference": 0.0628, "mean_absolute_difference_as_percent_of_the_mean_size": 0.7, "mean_absolute_difference_in_changes_between_members_as_percent_of_their_mean_size": 5.0}}}, {"quantity": "the threshold at 0 K of dissociative attachment, with the electron on what remains, in eV", "methods_and_checks": ["A threshold is the least energy that an electron has to bring for the parts at rest, with no barrier or resonance calculated, and a negative one means that the step gives out energy. Single points in PySCF, in a triple-zeta basis with diffuse functions (quadruple zeta for CCSD(T)), on ωB97X-D3(BJ) structures, with a shared spin–orbit shift and, unless the value is vertical, zero-point energy. A member may never have been made. Each ion has the lowest form that any start reached. Other isomers weren't searched for, and may lie lower. Thresholds of attachment aren't checked against measurements."], "members": [{"member": "e⁻ + AsH3 → AsH2⁻ + H (X = H)", "ωB97M-V": 1.91, "PBE0-D3(BJ)": 1.87, "r²SCAN-D4": 1.89, "B2GP-PLYP-D3(BJ)": 1.9, "CCSD(T)": 1.89}, {"member": "e⁻ + AsMe3 → AsMe2⁻ + CH3 (X = Me)", "ωB97M-V": 2.1, "PBE0-D3(BJ)": 2.12, "r²SCAN-D4": 1.95, "B2GP-PLYP-D3(BJ)": 2.07, "CCSD(T)": 2.04}, {"member": "e⁻ + AsEt3 → AsEt2⁻ + C2H5 (X = Et)", "ωB97M-V": 1.83, "PBE0-D3(BJ)": 1.82, "r²SCAN-D4": 1.64, "B2GP-PLYP-D3(BJ)": 1.83, "CCSD(T)": 1.78}, {"member": "e⁻ + As(iPr)3 → As(iPr)2⁻ + iPr (X = iPr, isopropyl)", "ωB97M-V": 1.5, "PBE0-D3(BJ)": 1.47, "r²SCAN-D4": 1.26, "B2GP-PLYP-D3(BJ)": 1.51}, {"member": "e⁻ + As(CF3)3 → As(CF3)2⁻ + CF3 (X = CF3, trifluoromethyl)", "ωB97M-V": 0.07, "PBE0-D3(BJ)": 0.02, "r²SCAN-D4": -0.01, "B2GP-PLYP-D3(BJ)": -0.03}, {"member": "e⁻ + As(vinyl)3 → As(vinyl)2⁻ + C2H3 (X = vinyl, vinyl)", "ωB97M-V": 1.6, "PBE0-D3(BJ)": 1.47, "r²SCAN-D4": 1.21, "B2GP-PLYP-D3(BJ)": 1.59, "CCSD(T)": 1.57}, {"member": "e⁻ + As(SiH3)3 → As(SiH3)2⁻ + SiH3 (X = SiH3, silyl)", "ωB97M-V": 0.73, "PBE0-D3(BJ)": 0.71, "r²SCAN-D4": 0.55, "B2GP-PLYP-D3(BJ)": 0.77, "CCSD(T)": 0.63}, {"member": "e⁻ + AsF3 → AsF2⁻ + F (X = F)", "ωB97M-V": 3.8, "PBE0-D3(BJ)": 3.76, "r²SCAN-D4": 3.94, "B2GP-PLYP-D3(BJ)": 3.85, "CCSD(T)": 3.89}, {"member": "e⁻ + AsCl3 → AsCl2⁻ + Cl (X = Cl)", "note": "The methods disagree on the spin of AsCl2⁻: the triplet is lower in r²SCAN-D4, by up to 0.04 eV. The relaxed AsCl2⁻ is taken as the singlet in every method.", "ωB97M-V": 1.38, "PBE0-D3(BJ)": 1.5, "r²SCAN-D4": 1.56, "B2GP-PLYP-D3(BJ)": 1.4, "CCSD(T)": 1.33}, {"member": "e⁻ + AsBr3 → AsBr2⁻ + Br (X = Br)", "note": "The methods disagree on the spin of AsBr2⁻: the triplet is lower in PBE0-D3(BJ) and r²SCAN-D4, by up to 0.12 eV. The relaxed AsBr2⁻ is taken as the singlet in every method.", "ωB97M-V": 0.53, "PBE0-D3(BJ)": 0.78, "r²SCAN-D4": 0.85, "B2GP-PLYP-D3(BJ)": 0.69, "CCSD(T)": 0.53}, {"member": "e⁻ + AsI3 → AsI2⁻ + I (X = I)", "note": "The methods disagree on the spin of AsI2⁻: the triplet is lower in PBE0-D3(BJ) and r²SCAN-D4, by up to 0.12 eV. The relaxed AsI2⁻ is taken as the singlet in every method.", "ωB97M-V": -0.36, "PBE0-D3(BJ)": -0.07, "r²SCAN-D4": -0.08, "B2GP-PLYP-D3(BJ)": -0.12, "CCSD(T)": -0.34}, {"member": "e⁻ + As(NCO)3 → As(NCO)2⁻ + NCO (X = NCO, isocyanato)", "ωB97M-V": 1.32, "PBE0-D3(BJ)": 1.38, "r²SCAN-D4": 1.37, "B2GP-PLYP-D3(BJ)": 1.45, "CCSD(T)": 1.32}, {"member": "e⁻ + As(NH2)3 → As(NH2)2⁻ + NH2 (X = NH2, amido)", "ωB97M-V": 2.38, "PBE0-D3(BJ)": 2.38, "r²SCAN-D4": 2.3, "B2GP-PLYP-D3(BJ)": 2.39, "CCSD(T)": 2.37}, {"member": "e⁻ + As(NHMe)3 → As(NHMe)2⁻ + NHMe (X = NHMe, methylamido)", "ωB97M-V": 1.93, "PBE0-D3(BJ)": 1.91, "r²SCAN-D4": 1.79, "B2GP-PLYP-D3(BJ)": 1.99, "CCSD(T)": 1.97}, {"member": "e⁻ + As(NMe2)3 → As(NMe2)2⁻ + NMe2 (X = NMe2, dimethylamido)", "ωB97M-V": 1.57, "PBE0-D3(BJ)": 1.53, "r²SCAN-D4": 1.39, "B2GP-PLYP-D3(BJ)": 1.66, "CCSD(T)": 1.64}, {"member": "e⁻ + As(OH)3 → As(OH)2⁻ + OH (X = OH, hydroxo)", "ωB97M-V": 3.11, "PBE0-D3(BJ)": 3.08, "r²SCAN-D4": 3.1, "B2GP-PLYP-D3(BJ)": 3.15, "CCSD(T)": 3.15}, {"member": "e⁻ + As(OMe)3 → As(OMe)2⁻ + OCH3 (X = OMe, methoxo)", "ωB97M-V": 2.31, "PBE0-D3(BJ)": 2.23, "r²SCAN-D4": 2.23, "B2GP-PLYP-D3(BJ)": 2.44, "CCSD(T)": 2.45}, {"member": "e⁻ + As(OEt)3 → As(OEt)2⁻ + OEt (X = OEt, ethoxo)", "note": "OEt keeps 1 imaginary mode, of up to 64i cm⁻¹, which pushing the atoms that way didn't remove.", "ωB97M-V": 2.27, "PBE0-D3(BJ)": 2.19, "r²SCAN-D4": 2.18, "B2GP-PLYP-D3(BJ)": 2.42, "CCSD(T)": 2.42}, {"member": "e⁻ + As(SH)3 → As(SH)2⁻ + SH (X = SH, sulfanyl)", "ωB97M-V": 0.68, "PBE0-D3(BJ)": 0.77, "r²SCAN-D4": 0.71, "B2GP-PLYP-D3(BJ)": 0.73, "CCSD(T)": 0.65}, {"member": "e⁻ + As(SMe)3 → As(SMe)2⁻ + SMe (X = SMe, methanethiolato)", "ωB97M-V": 0.67, "PBE0-D3(BJ)": 0.77, "r²SCAN-D4": 0.68, "B2GP-PLYP-D3(BJ)": 0.74, "CCSD(T)": 0.65}], "agreement": {"margin": 0.05, "all methods": {"on_each_member's_sign": {"agree": 19, "disagree": 0, "too_close_to_tell": 1}, "on_each_pair's_order": {"agree": 170, "disagree": 11, "too_close_to_tell": 9}}, "PBE0-D3(BJ) against ωB97M-V": {"on_each_member's_sign": {"agree": 19, "disagree": 0, "too_close_to_tell": 1}, "on_each_pair's_order": {"agree": 176, "disagree": 2, "too_close_to_tell": 12}, "mean_difference": 0.018, "mean_absolute_difference_as_percent_of_the_mean_size": 4.7, "mean_absolute_difference_in_changes_between_members_as_percent_of_their_mean_size": 9.9}, "r²SCAN-D4 against ωB97M-V": {"on_each_member's_sign": {"agree": 19, "disagree": 0, "too_close_to_tell": 1}, "on_each_pair's_order": {"agree": 174, "disagree": 9, "too_close_to_tell": 7}, "mean_difference": -0.041, "mean_absolute_difference_as_percent_of_the_mean_size": 8.9, "mean_absolute_difference_in_changes_between_members_as_percent_of_their_mean_size": 17.4}, "B2GP-PLYP-D3(BJ) against ωB97M-V": {"on_each_member's_sign": {"agree": 19, "disagree": 0, "too_close_to_tell": 1}, "on_each_pair's_order": {"agree": 179, "disagree": 0, "too_close_to_tell": 11}, "mean_difference": 0.055, "mean_absolute_difference_as_percent_of_the_mean_size": 4.4, "mean_absolute_difference_in_changes_between_members_as_percent_of_their_mean_size": 7.7}, "CCSD(T) against ωB97M-V": {"on_each_member's_sign": {"agree": 18, "disagree": 0}, "on_each_pair's_order": {"agree": 144, "disagree": 1, "too_close_to_tell": 8}, "mean_difference": 0.01, "mean_absolute_difference_as_percent_of_the_mean_size": 3.0, "mean_absolute_difference_in_changes_between_members_as_percent_of_their_mean_size": 6.8}}}]}